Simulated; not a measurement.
{"formula": "ZrPd6Au5", "space_group": "Cmmm", "property": "relaxed structure and formation energy", "method": {"name": "r²SCAN", "program": "dft", "known_error": "On alloys and other crystals with few anions or none in our tests, it missed measured formation enthalpies by 0.05 eV per atom and volumes by 1.5% on average. Its competing phases and elements may have used any of our builds. Put on one zero, their energies agreed within 0.13 meV per atom in nine of ten, but about one magnetic run in fifty ended in another state."}, "notes": ["A learned potential took the relaxation's first steps, and DFT finished it. No distortion of lower symmetry was looked for, except any that an order of spins or orbitals brings, so the crystal may be unstable against one.", "The values with spin–orbit coupling rest on a further run, with no atom moved. All the others leave it out.", "The hull is built from a list of measured and predicted phases of these elements, in the same method. Most of those were relaxed by a learned potential and then loosely by DFT, which in a few left the potential's cell as it was.", "In our tests the cohesive energies of 22 transition metals missed by 0.4 eV per atom on average, and a compound carries its elements' errors in proportion.", "The states at the Fermi level are averaged over about 0.1 eV.", "A label such as Pd1 counts that element's sites, in the structure's order.", "The formation energy is relative to ω-Zr (lower in r²SCAN than its usual form), fcc Pd (ferromagnetic in r²SCAN, unlike the real metal; the moments lower that metal by about 10 meV per Pd atom) and fcc Au.", "Our list of phases has no other structure of this formula, so none was compared."], "values": {"formation_energy_eV_per_atom": -0.382, "energy_above_hull_meV_per_atom": 0, "cohesive_energy_eV_per_atom": 4.33, "band_gap_eV": 0.0, "states_at_fermi_level_per_eV_per_atom": 0.34, "unenhanced_sommerfeld_coefficient_mJ_per_K2_per_mol_of_atoms": 0.81, "density_g_per_cm3": 14.51, "volume_Å3_per_atom": 16.35, "magnetic_order": "none", "formation_energy_with_spin_orbit_eV_per_atom": -0.387, "band_gap_with_spin_orbit_eV": 0.0, "states_at_fermi_level_with_spin_orbit_per_eV_per_atom": 0.35, "dimensions_of_bonding": 3, "is_polar": false, "nearest_neighbours_Å": {"Pd–Au": 2.79, "Zr–Pd": 2.79}, "neighbours": {"Zr": "8 Pd at 2.79 Å and 4 Au at 2.91 Å [cuboctahedron]", "Pd1": "6 Au (2 at 2.79, 2 at 2.84 and 2 at 2.86 Å), 2 Zr at 2.79 Å and 4 Pd at 2.89 Å [cuboctahedron]", "Pd2": "1 Zr at 2.79 Å, 7 Au (4 at 2.82, 2 at 2.84 and 1 at 2.87 Å) and 4 Pd (2 at 2.89 and 2 at 2.94 Å) [cuboctahedron]", "Au1": "8 Pd (4 at 2.82 and 4 at 2.86 Å) and 4 Au at 2.89 Å [cuboctahedron]", "Au2": "8 Pd (2 at 2.79 and 6 at 2.82 Å), 2 Au at 2.89 Å and 2 Zr at 2.91 Å [cuboctahedron]", "Au3": "8 Pd (6 at 2.84 and 2 at 2.87 Å) and 4 Au (2 at 2.89 and 2 at 2.94 Å) [cuboctahedron]"}, "lowest_mixture_of_other_formulas": [{"formula": "ZrPd6Au2", "space_group": "P4_2/mnm", "share_of_atoms": 0.469, "formation_energy_eV_per_atom": -0.464, "structure_is_from": "Alexandria"}, {"formula": "Pd3Au8", "space_group": "C2/m", "share_of_atoms": 0.344, "formation_energy_eV_per_atom": -0.099, "structure_is_from": "Alexandria"}, {"formula": "ZrPd3Au2", "space_group": "Cmmm", "share_of_atoms": 0.188, "formation_energy_eV_per_atom": -0.585, "structure_is_by_analogy": true}], "energy_above_that_mixture_meV_per_atom": -21}, "structure": {"cell": {"a": 4.12, "b": 12.295, "c": 7.747}, "sites": [["Zr", "2a", 0, 0, 0], ["Pd", "4l", 0, 0.5, 0.243], ["Pd", "8n", 0, 0.1648, 0.2477], ["Au", "2d", 0, 0, 0.5], ["Au", "4i", 0, 0.3327, 0], ["Au", "4j", 0, 0.3353, 0.5]], "relaxed_in": "r²SCAN", "before_relaxation": {"source": "a calculated one from the Alexandria database", "space_group": "Cmmm", "cell": {"a": 4.156, "b": 12.347, "c": 7.871}, "sites": [["Zr", "2a", 0, 0, 0], ["Pd", "4l", 0, 0.5, 0.2432], ["Pd", "8n", 0, 0.1649, 0.2477], ["Au", "2d", 0, 0, 0.5], ["Au", "4i", 0, 0.3329, 0], ["Au", "4j", 0, 0.3349, 0.5]]}}, "notes_on_the_results": {"notes": ["The relaxed crystal is itself among the listed phases, one from Alexandria.", "No lower state came from starting with parallel spins."]}, "run_times": {"relaxation_and_ground_state": ["The learned potential PET-MAD, first guess at the structure, which DFT may not use (12 atoms): 10 s on 4 vCPUs (Intel Xeon).", "r²SCAN single point, 5 runs (12 atoms): from 14 s (162 k-points, light settings) to 27 s (432 k-points) on 4 vCPUs (AMD EPYC), summing to 1.8 min.", "r²SCAN relaxation (12 atoms, 216 k-points, 6 steps): 14 s on 16 vCPUs (AMD EPYC).", "r²SCAN single point with band energies (12 atoms, 240 k-points, bands at 208 k-points): 18 s on 16 vCPUs (AMD EPYC).", "r²SCAN single point with density of states (12 atoms, 96 k-points, 768-point k-mesh for the density of states): 15 s on 16 vCPUs (AMD EPYC).", "r²SCAN+SOC single point with density of states (12 atoms, 96 k-points, 768-point k-mesh for the density of states): 39 s on 16 vCPUs (AMD EPYC).", "Together these used 31 vCPU-minutes."]}}